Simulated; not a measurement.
{"formula": "Sc2SeS2", "space_group": "Immm", "property": "electric field gradients and quadrupole couplings", "method": {"name": "r²SCAN", "program": "dft", "known_error": "In our tests on 74 crystals, 83 quadrupole couplings of various elements lay typically 10% from the measured ones, and within 25% four times in five, though small ones can be far off."}, "notes": ["The gradients are for atoms at rest. Vzz is the tensor's principal value of largest size. A coupling is the size of eQVzz/h, for the isotope's tabulated quadrupole moment Q (Stone, IAEA, INDC(NDS)-0833, 2021).", "The remaining notes are on the crystal's structure and ground state.", "The gap in r²SCAN is typically 20 to 30% too narrow, by our tests."], "values": {"sites": {"Sc": {"Vzz_1e21_V_per_m2": -0.38, "asymmetry": 0.6, "Vzz_axis": "along a", "isotope": "45Sc", "quadrupole_coupling_size_MHz": 2.0, "highest_NQR_line_MHz": 0.412}, "Se": {"Vzz_1e21_V_per_m2": -6.83, "asymmetry": 0.42}, "S": {"Vzz_1e21_V_per_m2": 1.05, "asymmetry": 0.0, "isotope": "33S", "quadrupole_coupling_size_MHz": 1.76, "highest_NQR_line_MHz": 0.88}}}, "structure": {"cell": {"a": 3.765, "b": 5.112, "c": 11.86}, "sites": [["Sc", "4i", 0, 0, 0.1631], ["Se", "2b", 0, 0.5, 0.5], ["S", "4j", 0.5, 0, 0.3098]], "relaxed_in": "r²SCAN", "starting_structure": "a calculated one, made by putting other elements into a structure from the Materials Project or the Crystallography Open Database and relaxing it with the learned potential PET-OMat"}, "ground_state": {"method": "r²SCAN", "program": "dft", "energy_above_hull_meV_per_atom": 13, "magnetic_order": "none"}, "run_times": {"this_property": ["r²SCAN single point with electric field gradients (5 atoms, 320 k-points): 8 s on 4 vCPUs (Intel Xeon)."]}}